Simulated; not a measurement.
{"property": "XPS core-level shifts at a defect", "host": "β-Si₃N₄", "formula": "Si3N4", "space_group": "P6_3/m", "defect": "Re on a site of Si", "symbol": "Re_Si(-1)", "charge": -1, "series": ["Core-level shifts of the host's atoms around a guest on a site of Si in β-Si₃N₄"], "method": "Every value is calculated by DFT, and not measured, in the plane-wave PAW program VASP 6.6.1. The cell has 168 sites, on a lattice from r²SCAN in our DFT code, with one mean-value k-point, a cutoff of 410 eV and the PAW files N, Re_pv and Si_GW. The start is the lowest state of this charge in an earlier search of many sites, shapes and spins, in r²SCAN and HSE06. Its relaxation is in the meta-GGA r²SCAN, as a closed shell. That state's bonds, charges and core levels are used to choose at most three atoms, within 5.5 Å of the defect. On that structure, r²SCAN, the screened hybrid HSE06 and the GGA PBEsol give each one's binding energy as the difference of two total energies (ΔSCF), without and with a whole core hole. Its electron leaves the cell, the valence electrons relax, and the atoms and the other core electrons are held. The hole has no spin, and there is no spin–orbit coupling. Such an energy holds a constant of the PAW file, so only its shift is given, from a reference in the same supercell. Our own code aligns each cell with the perfect one by its far atoms' core levels, and takes out the potential of a charged defect's images, as Kumagai and Oba's point charges (Phys. Rev. B 89, 195205) in the crystal's calculated static permittivity. Bader charges are from critic2, with the smooth valence density summed in the whole density's basins, so they can differ from all-electron ones. The warm-ups start from neutral atoms' density, which in a charged cell draws a harmless warning from VASP's mixer (BRMIX).", "definitions": "A positive shift is to a higher binding energy. It's that between two peaks of one sample, with one Fermi level, in the limit of few defects. A defect that moves the Fermi level also moves all the peaks together, which isn't counted. A charged defect's own potential is counted, with no screening by free carriers or by a nearby defect of the other sign. The initial-state part is from the Kohn–Sham core level in the ground state, and the screening part is the rest, which is negative where the electrons screen the hole better than at the reference. The final state is the one that an SCF with a closed shell reached, and there are no satellites, widths or intensities. Few atoms lie beside a dilute defect, so a shift doesn't show that its peak could be seen. A small v is a vacancy.", "lab_check": "This method missed its lab check, whose mark was a mean miss of 25%. On 36 shifts of a host's atom with one or two known bonds changed, r²SCAN's mean miss was 0.63 eV, or 56% of the measured shifts' mean size (59% in HSE06 and 52% in PBEsol). Of the 34 that were measured at 0.3 eV or more, it gave 33 the right sign and 1 almost no shift, but it gave the smaller shift of Si–H in silicon the wrong sign. All are lines of O, C, Si, Ge or As, so no metal's line was checked, and none was measured at a lone defect in a bulk crystal. They are of the same bond at a surface, at an interface or in a film, where its strain, screening and charge differ. Our shift was too large in 13 of the 14 where our defect was charged (mostly O–H), and too small in 15 of the 22 where it was neutral. On 6 shifts between two forms of a guest, mostly in heavily doped or implanted samples, r²SCAN's mean miss was 2.55 eV (89%), with every sign right. Most of that miss is from two shifts in SiO₂ between forms of opposite charge, which it made about 2.5 times too large.", "known_error": "In our tests in r²SCAN, a cell about twice as large moved 35 shifts at 16 charged defects by a mean 0.02 eV (1.5% of their mean size) and at most 0.08, and 12 shifts at 6 neutral ones by a mean 0.04 eV (6%) and at most 0.15, at a deep defect in silicon. A cutoff of 600 eV with harder PAW files for the light elements moved 20 shifts by a mean 0.01 eV (0.7%). Like atoms' core levels in the perfect cells differ by up to 0.04 eV, and mostly by under 0.01, so a shift of under 0.1 eV means little. Searching 47 defects again, with three times the random moves, found a state that was over 0.1 eV lower at 5 of their 154 stable charges (3%), all in oxides.", "notes": ["Re's own line isn't given, as this defect is the reference for Re's other forms in this crystal.", "In our tests on a few gas molecules, the frozen core of this PAW file for Si made Si 2p shifts about 10% larger than all-electron ΔSCF's in PySCF with bonds to F or Cl, and about 20% with bonds to O."], "lines": [{"line": "N 1s", "atom": "N2", "which": "the N whose bonds the defect changes most, or one of several such, which is on or near a site of its own, 1.9 Å from the nearest part of the defect", "neighbours_in_r²SCAN": "2 Si at 1.68 to 1.69 Å and 1 Re at 1.90 Å", "Bader_charge_in_r²SCAN_e": -2.0, "against": "the line of N on the same kind of site in the perfect crystal", "shift_eV": {"r²SCAN": -0.95, "HSE06": -0.97, "PBEsol": -0.82}, "shift_from_the_mean_line_of_all_its_sites_eV": {"r²SCAN": -1.25, "HSE06": -1.27, "PBEsol": -1.11}, "agreement_between_methods": "The three methods agree on the sign. They span 0.15 eV, or 16% of their mean size.", "parts_in_r²SCAN_eV": {"initial_state": -0.55, "screening": -0.4}, "alignment_and_images_included_in_r²SCAN_eV": -0.41, "reference_sites_in_r²SCAN": [{"share": 0.75, "neighbours": "3 Si at 1.73 to 1.74 Å", "Bader_charge_e": -2.31, "shift_from_the_mean_eV": 0.1}, {"is_this_atom's": true, "share": 0.25, "neighbours": "3 Si at 1.73 Å", "Bader_charge_e": -2.31, "shift_from_the_mean_eV": -0.3}]}, {"line": "N 1s", "atom": "N4", "which": "of the N at and around the defect, the one with the largest initial-state shift, which is on or near a site of its own, 2.0 Å from the nearest part of the defect", "neighbours_in_r²SCAN": "2 Si at 1.66 to 1.67 Å and 1 Re at 1.99 Å", "Bader_charge_in_r²SCAN_e": -2.08, "against": "the line of N on the same kind of site in the perfect crystal", "shift_eV": {"r²SCAN": -1.59, "HSE06": -1.61, "PBEsol": -1.48}, "shift_from_the_mean_line_of_all_its_sites_eV": {"r²SCAN": -1.49, "HSE06": -1.51, "PBEsol": -1.38}, "agreement_between_methods": "The three methods agree on the sign. They span 0.13 eV, or 8% of their mean size.", "parts_in_r²SCAN_eV": {"initial_state": -1.26, "screening": -0.33}, "alignment_and_images_included_in_r²SCAN_eV": -0.41, "reference_sites_in_r²SCAN": [{"is_this_atom's": true, "share": 0.75, "neighbours": "3 Si at 1.73 to 1.74 Å", "Bader_charge_e": -2.31, "shift_from_the_mean_eV": 0.1}, {"share": 0.25, "neighbours": "3 Si at 1.73 Å", "Bader_charge_e": -2.31, "shift_from_the_mean_eV": -0.3}]}, {"line": "Si 2p", "atom": "Si10", "which": "of the Si at and around the defect, the one with the largest initial-state shift, which is on or near a site of its own, 3.0 Å from the nearest part of the defect", "neighbours_in_r²SCAN": "4 N at 1.66 to 1.76 Å", "Bader_charge_in_r²SCAN_e": 3.09, "against": "the line of Si in the perfect crystal", "shift_eV": {"r²SCAN": -1.01, "HSE06": -1.01, "PBEsol": -0.99}, "agreement_between_methods": "The three methods agree on the sign. They span 0.02 eV, or 2% of their mean size.", "parts_in_r²SCAN_eV": {"initial_state": -0.92, "screening": -0.09}, "alignment_and_images_included_in_r²SCAN_eV": -0.4, "reference_sites_in_r²SCAN": [{"neighbours": "4 N at 1.73 to 1.74 Å", "Bader_charge_e": 3.08}]}], "structure_in_r²SCAN": {"shape": "One Re lies 0.42 Å from a 4-fold site of Si, with 5 N at 1.90 to 2.53 Å.", "largest_force_eV_per_Å": 0.03, "triplet_above_the_closed_shell_at_this_structure_and_k_point_eV": 0.77, "nearest_and_most_shifted_atoms": {"columns": "atom, x, y and z (Å from the defect's middle), Bader charge (e), and initial-state shift (eV; N 1s and Si 2p) from its own site in the perfect crystal, or for one of the defect's own atoms from its reference", "rows": ["Re1 0.000 0.000 0.000 +1.39 –", "N2 0.607 1.803 -0.003 -2.00 -0.55", "N3 -0.504 -0.875 -1.710 -2.08 -1.25", "N4 -0.504 -0.876 1.709 -2.08 -1.26", "N5 1.904 -0.912 0.000 -2.07 -0.98", "N6 -2.115 1.396 0.000 -2.28 +0.35", "Si7 -0.851 2.629 -0.003 +3.08 -0.55", "Si8 -1.900 -1.766 -1.475 +3.08 -0.83", "Si9 -1.901 -1.766 1.478 +3.08 -0.83", "Si10 0.373 -0.270 2.983 +3.09 -0.92", "Si11 0.374 -0.269 -2.984 +3.09 -0.92", "Si12 2.237 2.251 0.001 +3.09 -0.64", "N13 -1.870 -2.708 0.001 -2.33 -0.53", "N14 0.556 1.474 2.902 -2.31 -0.28", "N15 0.555 1.475 -2.907 -2.31 -0.28", "Si16 2.726 -1.355 -1.428 +3.07 -0.75"]}, "primitive_cell_Å": ["0.0000 0.0000 -2.9061", "3.8027 -6.5865 0.0000", "-7.6055 0.0000 0.0000"], "supercell_matrix": [[0, 2, 1], [0, 1, -1], [-4, -1, 0]], "nearest_image_Å": 13.2}, "run_times": ["r²SCAN relaxation in VASP, with core levels and a triplet's single point (168 atoms): 753 s on 16 vCPUs (Intel Xeon).", "r²SCAN relaxation of the perfect cell in VASP, with core levels and Bader charges (168 atoms): 447 s on 16 vCPUs (AMD EPYC).", "r²SCAN single point in VASP, and its Bader charges in critic2, 2 runs (168 atoms): 264 to 265 s each on 16 vCPUs (AMD EPYC, Intel Xeon).", "r²SCAN single points without a core hole and with each, in VASP, from a semilocal warm-up, 3 runs (168 atoms): 382 to 990 s each on 16 vCPUs (AMD EPYC).", "HSE06 single point without a core hole, in VASP, from a semilocal warm-up, 2 runs (168 atoms): 684 to 865 s each on 16 vCPUs (AMD EPYC, Intel Xeon).", "HSE06 single point with a core hole, in VASP, from a semilocal warm-up, 6 runs (168 atoms): 758 to 1,055 s each on 16 vCPUs (AMD EPYC, Intel Xeon).", "PBEsol single points without a core hole and with each, in VASP, from a semilocal warm-up, 3 runs (168 atoms): 148 to 420 s each on 16 vCPUs (AMD EPYC, Intel Xeon).", "PBEsol single point without a core hole, in VASP, from a semilocal warm-up (168 atoms): 168 s on 16 vCPUs (AMD EPYC)."]}